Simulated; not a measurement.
{"formula": "Rb2NdSmS4", "space_group": "P2/m", "property": "refractive index and optical absorption", "method": {"name": "r²SCAN+rVV10 by independent particles, moved to HSE06's gap, without excitons, local fields, phonons or spin–orbit coupling", "program": "our DFT code", "known_error": "We have no test with 4f electrons held in the core, and in our tests on 54 other crystals with direct gaps over 1.2 eV, it missed the refractive index measured below the gap by 3% on average."}, "notes": ["The 4f electrons of Nd and Sm are held in the core, so every transition from or to them is missing, and the real crystal can absorb light below these onsets.", "The onsets share the error of HSE06's gap. In our tests on six semiconductors with 4f electrons in the core, HSE06's gap was narrower than the measured one, mostly an edge of absorption, by 0.35 eV on average and by up to 0.6.", "The remaining notes are on the crystal's structure and ground state.", "Nd and Sm are calculated as trivalent, with their 4f electrons held in the core, so those moments and levels are left out. Their PAW files are pslibrary's, regenerated with an added f projector that was set by agreement with VASP.", "Sm's empty 4f level may really lie below the conduction band, and narrow the gap.", "The gap in r²SCAN+rVV10 is usually too narrow, unless a real 4f level lies inside it."], "structure": {"cell": {"a": 7.21, "b": 4.163, "c": 7.998, "beta": 107.49}, "sites": [["Rb", "1a", 0, 0, 0], ["Rb", "1e", 0.5, 0.5, 0], ["Nd", "1f", 0, 0.5, 0.5], ["Sm", "1g", 0.5, 0, 0.5], ["S", "2m", 0.2363, 0, 0.6995], ["S", "2n", 0.2703, 0.5, 0.3018]], "relaxed_in": "r²SCAN+rVV10", "starting_structure": "a calculated one from the Alexandria database"}, "values": {"refractive_index_at_long_wavelengths": 2.16, "electronic_permittivity": 4.67, "refractive_index_at_589_nm": 2.27, "refractive_index_at_589_nm_by_polarisation": {"perpendicular to the ab plane": 2.18, "along b": 2.31, "along a": 2.31}, "birefringence_at_long_wavelengths": 0.103, "birefringence_at_589_nm": 0.132, "abbe_number": 14, "onset_of_direct_absorption_at_1_per_μm_eV": 3.58, "onset_above_band_gap_eV": 0.46, "onset_of_direct_absorption_at_10_per_μm_eV": 3.7, "direct_absorption_at_589_nm_per_μm": 0, "efficiency_of_an_ideal_solar_cell_0.5_μm_thick_by_direct_absorption_percent": 0.9}, "ground_state": {"method": "r²SCAN+rVV10", "program": "our DFT code", "energy_above_hull_meV_per_atom": 1, "magnetic_order_without_4f_moments": "none"}, "notes_on_the_results": {"notes": ["Every transition is moved up by 0.60 eV, which makes the least direct gap 3.13 eV, as in HSE06. That is also its band gap, to within 0.02 eV.", "The transition across r²SCAN+rVV10's least direct gap, at Γ, is forbidden or nearly so: its Kane energy 2|p|²/m is under 0.01 eV. The first transition at that point whose mean Kane energy is 1 eV or more lies 0.50 eV higher.", "Direct absorption that is under 1 per μm, but can still matter in a thick piece, begins at the least direct gap of 3.13 eV.", "The polarisations' onsets lie close together: their spread, from where one reaches 1 per μm to where all do, is 0.03 eV.", "Up to 10 eV, the mean ε₂, smoothed by 0.1 eV, has peaks of 6.2 at 4.4 eV and 7.9 at 7.1 eV.", "Sunlight (AM1.5G) offers 1.3 mA/cm² above the band gap of 3.12 eV, of which a film 500 nm thick on a mirror, with no reflection at its front, absorbs 0.3. With only the radiative loss of a perfect absorber with that gap, a film's efficiency would be 0.9%."]}, "run_times": {"this_property": ["Our DFT code, HSE06 single point with band energies (8 atoms, 48 k-points, bands at 4 k-points): 84 s on 16 vCPUs (Intel Xeon).", "Our DFT code, r²SCAN+rVV10 single point with independent-particle optics (8 atoms, 72 k-points, 36-point k-mesh for the optics, 83 bands, k·p interpolation between the k-points): 58 s on 4 vCPUs (Intel Xeon).", "Our DFT code, r²SCAN+rVV10 single point with independent-particle optics (8 atoms, 72 k-points, 1 k-point for the optics, 28 empty bands): 27 s on 4 vCPUs (Intel Xeon).", "Together these used 28 vCPU-minutes."]}}